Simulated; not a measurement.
{"formula": "Y3Ag3SnS8", "space_group": "R-3m", "property": "Seebeck coefficient against doping and temperature", "of": {"carriers": "electrons"}, "method": {"name": "Boltzmann equation at a constant relaxation time, on r²SCAN's bands with spin–orbit coupling", "program": "The DFT code and BoltzTraP2 26.3.1", "known_error": "In our tests on 18 doped crystals with gaps under 1 eV in r²SCAN, it missed 76 measured coefficients by 24 μV/K in the median, and nine in ten by under 100."}, "notes": ["BoltzTraP2 interpolated the bands from 250 k-points that symmetry leaves distinct, and misses further points near the edges by about 1 meV.", "The undoped values hang on the gap, and the coefficient above all on the assumption that electrons and holes have the same relaxation time. At 300 K they hold only for a perfect crystal, since a real one's defects can outnumber so few carriers.", "Each mass is that of one parabolic band with as many electrons and the same conductivity or Seebeck coefficient. Those are of the electrons alone, and count the undoped crystal's own among them.", "While one sign of carrier conducts, the coefficient depends on how the relaxation time changes with energy, and not on its length. The second set of values has scattering in proportion to the density of states, which in doped crystals missed measurements by more, nearly always falling short, and sometimes had the wrong sign.", "Doping only moves the Fermi level in the static crystal's bands, which is crude at 10²¹ per cm³. Phonon drag and polarons are left out, and whether the crystal can be so doped or so heated isn't calculated.", "The remaining notes are on the crystal's structure and ground state.", "r²SCAN puts Cu's and Ag's filled d levels too high, so such a compound's gap is typically 0.6 to 1.1 eV too narrow, and can close."], "caution": "Some of these results are doubtful; see the notes after them.", "structure": {"cell": {"a": 7.89, "c": 18.86}, "sites": [["Ag", "9d", 0.5, 0, 0.5], ["Y", "9e", 0.5, 0, 0], ["Sn", "3a", 0, 0, 0], ["S", "6c", 0, 0, 0.2554], ["S", "18h", 0.1564, 0.8436, 0.0779]], "relaxed_in": "r²SCAN", "starting_structure": "a calculated one from the Alexandria database"}, "values": {"net_doping_per_cm3": [1e+18, 1e+19, 1e+20, 1e+21], "seebeck_coefficient_microvolt_per_K": {"300 K": [-433, -243, -100, -15], "600 K": [-206, -331, -164, -30], "900 K": [-56, -173, -200, -45]}, "seebeck_coefficient_with_scattering_by_density_of_states_microvolt_per_K": {"300 K": [-365, -178, -53, -9], "600 K": [-357, -274, -118, -19], "900 K": [-246, -259, -162, -28]}, "seebeck_coefficient_by_axis_microvolt_per_K": {"a": {"300 K": [-435, -245, -102, -15], "600 K": [-292, -338, -167, -31], "900 K": [-145, -231, -203, -45]}, "c": {"300 K": [-398, -205, -43, -2], "600 K": [408, -173, -89, -4], "900 K": [425, 369, -56, -9]}}, "conductivity_over_relaxation_time_1e18_per_ohm_m_s": {"300 K": [0.062, 0.62, 5.7, 43], "600 K": [0.14, 0.59, 5.5, 43], "900 K": [0.92, 1.1, 5.3, 42]}, "conductivity_over_relaxation_time_by_axis_1e18_per_ohm_m_s": {"a": {"300 K": [0.088, 0.87, 8.3, 64], "600 K": [0.19, 0.85, 8.0, 64], "900 K": [1.2, 1.5, 7.8, 62]}, "c": {"300 K": [0.011, 0.11, 0.59, 0.74], "600 K": [0.052, 0.074, 0.44, 0.75], "900 K": [0.43, 0.32, 0.37, 0.75]}}, "undoped_seebeck_coefficient_microvolt_per_K": {"300 K": -96, "600 K": -48, "900 K": -39}, "undoped_seebeck_coefficient_with_scattering_by_density_of_states_microvolt_per_K": {"300 K": -628, "600 K": -329, "900 K": -242}, "undoped_seebeck_coefficient_by_axis_microvolt_per_K": {"a": {"300 K": -288, "600 K": -168, "900 K": -131}, "c": {"300 K": 689, "600 K": 500, "900 K": 428}}, "undoped_conductivity_over_relaxation_time_1e18_per_ohm_m_s": {"300 K": 0.0006, "600 K": 0.12, "900 K": 0.91}, "undoped_conductivity_over_relaxation_time_by_axis_1e18_per_ohm_m_s": {"a": {"300 K": 0.00072, "600 K": 0.15, "900 K": 1.1}, "c": {"300 K": 0.00035, "600 K": 0.066, "900 K": 0.45}}, "undoped_carriers_of_each_sign_per_cm3": {"300 K": 5600000000000000.0, "600 K": 1.3e+18, "900 K": 1e+19}, "fermi_level_above_the_conduction_band_bottom_eV": {"300 K": [-0.06, 0.0, 0.11, 0.48], "600 K": [-0.15, -0.06, 0.09, 0.48], "900 K": [-0.15, -0.11, 0.05, 0.47]}, "conductivity_mass_in_electron_masses": {"300 K": [0.45, 0.46, 0.49, 0.65], "600 K": [0.49, 0.49, 0.51, 0.66], "900 K": [0.52, 0.52, 0.53, 0.68]}, "seebeck_mass_in_electron_masses": {"300 K": [0.62, 0.64, 0.78, 0.5], "600 K": [0.71, 0.72, 0.75, 0.51], "900 K": [0.72, 0.72, 0.72, 0.5]}, "highest_power_factor_over_relaxation_time_1e10_W_per_m_K2_s": {"300 K": 5.8, "600 K": 15, "900 K": 23}, "doping_at_that_power_factor_per_cm3": {"300 K": 1e+20, "600 K": 1e+20, "900 K": 2e+20}, "seebeck_coefficient_at_that_power_factor_microvolt_per_K": {"300 K": -95, "600 K": -143, "900 K": -153}, "with_a_coefficient_of_at_least_100_microvolt_per_K": {"highest_power_factor_over_relaxation_time_1e10_W_per_m_K2_s": {"300 K": 5.8}, "doping_at_that_power_factor_per_cm3": {"300 K": 1e+20}, "seebeck_coefficient_at_that_power_factor_microvolt_per_K": {"300 K": -100}}, "gap_of_these_bands_eV": 0.44}, "ground_state": {"method": "r²SCAN", "program": "dft", "energy_above_hull_meV_per_atom": 43, "magnetic_order": "none"}, "notes_on_the_results": {"notes": ["The undoped crystal's own electrons and holes change the coefficient by 10 μV/K or more up to 10¹⁹ per cm³ at 600 K and up to 10¹⁹ at 900 K, and the second set's often at heavier doping and lower temperature too. Those values hang on the gap, and on giving electrons and holes the same relaxation time. r²SCAN usually makes a gap too narrow. HSE06 gives these bands a gap of 1.05 eV.", "The bands have a gap of 0.44 eV, against a gap of 0.44 eV without spin–orbit coupling.", "Within 0.3 eV of their bottom, the conduction bands have minima at Γ (one valley).", "The values without an axis are for grains of all orientations side by side. It can conduct under 5% as well along c as it does at best, so the coefficient there is of little use, and a few carriers of the other sign can set it.", "The highest power factor is sought among the dopings of 10¹⁷ to 10²¹ per cm³ that give the coefficient the carriers' own sign, and leave the Fermi level within 0.5 eV of the gap. At 300 K its coefficient is under 100 μV/K in size, so the carriers' own conduction of heat would leave a poor thermoelectric."]}, "run_times": {"this_property": ["r²SCAN+SOC single point with band energies, 3 runs (15 atoms, 4×4×4 k-mesh): from 24 s (bands at 19 k-points) to 92 s (bands at 161 k-points) on 16 vCPUs (Intel Xeon), summing to 3.2 min.", "BoltzTraP2, band interpolation and Boltzmann transport (15 atoms, 8 bands, 250 irreducible k-points): 3 s on 4 vCPUs (Intel Xeon).", "BoltzTraP2, band interpolation and search for valleys (15 atoms, 8 bands, 250 irreducible k-points): 2 s on 4 vCPUs (Intel Xeon).", "Together these used 52 vCPU-minutes."]}}